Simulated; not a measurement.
{"molecule": "pyrazole", "what": "How pyrazole ionises, takes up an electron and breaks into ions, in the gas", "formula": "C3H4N2", "smiles": "c1cn[nH]c1", "about": "Each species is calculated as one molecule in vacuum, in its lowest form found. Molecules are chosen to fill series, and some have never been made.", "series": ["The ions of aromatic heterocycles, in the gas", "Ions by the loss of H from aromatic heterocycles, in the gas"], "method": {"program": "PySCF 2.15.1, with density fitting. Our own code converges most of its orbitals, by direct minimisation, moves the atoms, and does some of its sums in a faster order.", "structures": "Relaxed in ωB97X-D3(BJ) and def2-TZVP (def2-SVP on C and H past 12 atoms), with core potentials beyond Kr, and with diffuse s and p functions for an anion. Differences of its forces gave the harmonic vibrations. Hirshfeld's charges and spins rest on spherical, spin-restricted Hartree–Fock atoms in their ground configurations, with fractional fillings.", "search": "A neutral's shapes, conformers and spins were searched with the learned potential OrbMol-v2, and then with DFT. Each ion was relaxed in its likely spins, first in def2-SVP, from the neutral's structure, from forms that the potential proposed and, with up to 8 atoms, from stretched and bent ones. It's the lowest form that any start reached, even if its bonds changed. Other isomers weren't searched for, and may lie lower.", "energies": "Differences of single points on those structures, with all electrons and scalar relativity (X2C), in x2c-TZVPPall with diffuse s, p and d functions (on H, x2c-TZVPall with a diffuse s). Each electronic state is the lowest found in ωB97X-D3(BJ), and the other methods start from it. Open shells are unrestricted, and so is a singlet where that was found to lower it. The main method is ωB97M-V, whose VV10 term is added after convergence, and B2GP-PLYP is a double hybrid. Each species has the spin that is lowest in ωB97M-V, unless all three other functionals put another lower. PBE0, and r²SCAN more so, tend to spread a hole or an extra electron too widely, which makes such ions too stable. An anion counts only if it holds its electron, in ωB97M-V and at its own structure, since the energy of one that doesn't depends on the basis.", "CCSD(T)": "On BHandHLYP's determinant of the same state, in x2c-QZVPPall with diffuse s to f functions (on H, x2c-TZVPPall with diffuse s and p). The empty orbitals are cut to the natural ones with fillings over about 10⁻⁴, and MP2 adds the rest. The valence is correlated, with the outer core of groups 1 to 12 and the filled d shell of groups 13 and 14. It isn't extrapolated to a complete basis.", "shared_terms": "Every method's value includes the same spin–orbit shift, from two-component X2C with Boettger's screening, in a split-valence basis, with 30% exact and 70% non-collinear Slater exchange, whose spin part is scaled where a transition metal's spin would otherwise change. In tests that scaling itself lowered a state by up to 0.14 eV (2% of an ionisation energy), and which states had it isn't recorded. The shift can also miss much of a degenerate level's lowering, which matters most in small radicals of heavy metals. Adiabatic values and thresholds are for 0 K, with the same unscaled zero-point energies. Vertical ones have none. An affinity is positive where the anion lies below the neutral."}, "checks_against_measurements": ["On 58 measured vertical ionisation energies of main-group molecules (all closed-shell, and mostly halides, hydrides and organics), ωB97M-V is off by a mean of 0.14 eV (1.3%), which passes the limit of 3% that was set beforehand, as do its trends. Its mean signed error is -0.7%, and its largest is 0.64 eV. Its differences between related molecules are 8% off, and 123 of the 123 that are clearly not zero have the right sign. The other methods' mean errors are PBE0-D3(BJ) 2.6% on 58, r²SCAN-D4 3.9% on 58, B2GP-PLYP-D3(BJ) 1.5% on 58, CCSD(T) 0.8% on 57.", "On 34 measured adiabatic ionisation energies of main-group molecules (mostly small hydrides, halides and alkyls, and none of Ga, In, Sn or Zn), ωB97M-V is off by a mean of 0.16 eV (1.6%), which passes the limit of 3% that was set beforehand, as do its trends. Its mean signed error is -1.5%, and its largest is 0.49 eV. Its differences between related molecules are 6% off, and 62 of the 63 that are clearly not zero have the right sign. The other methods' mean errors are PBE0-D3(BJ) 2.0% on 52, r²SCAN-D4 2.6% on 52, B2GP-PLYP-D3(BJ) 1.4% on 52, CCSD(T) 0.7% on 52. Cases that ωB97M-V was probably fitted to don't count for it.", "On 16 measured thresholds of dissociative ionisation (of halomethanes, three hydrides and three carbonyls), ωB97M-V is off by a mean of 0.25 eV (2.1%), which passes the limit of 3% that was set beforehand, as do its trends. Its mean signed error is -2.1%, and its largest is 0.86 eV. Its differences between related molecules are 8% off, and 20 of the 21 that are clearly not zero have the right sign. The other methods' mean errors are PBE0-D3(BJ) 0.8% on 16, r²SCAN-D4 2.1% on 16, B2GP-PLYP-D3(BJ) 4.0% on 16, CCSD(T) 1.0% on 14.", "Vertical affinities and the other thresholds have no check of their own."], "check_of_the_search": "120 of these molecules, of up to 25 atoms, were drawn at random and calculated again from other starts, with twice the search. Of 63 main-group ones, 59 kept their ionisation energies and adiabatic affinity within 0.05 eV (about 0.5% of an ionisation energy), and in 1 a value changed by over 0.2 eV or only one search found the ion. Of 57 with a transition metal, 54 kept their ionisation energies and adiabatic affinity within 0.05 eV (about 0.5% of an ionisation energy), and in none a value changed by over 0.2 eV or only one search found the ion.", "check_in_a_second_code": "Psi4 1.11 repeated ωB97M-V's single points for 56 small molecules drawn at random, from its own first guess and with no search for the electronic state. Of 99 adiabatic ionisation energies and affinities, 88 agree within 0.02 eV (about 0.2% of an ionisation energy, or 1% of an affinity), and 9 differ by over 0.1 eV. In 8 of those Psi4's total energies are the higher, as they would be if it stopped in a higher state. The median difference is 0.3 meV. ", "ionisation": {"vertical_ionisation_energy": {"eV": {"ωB97M-V": 9.47, "PBE0-D3(BJ)": 9.44, "r²SCAN-D4": 9.4, "B2GP-PLYP-D3(BJ)": 9.59, "CCSD(T)": 9.57}, "agreement": "They agree on its sign, and span 0.19 eV (2% of ωB97M-V's).", "of_which_eV": {"spin–orbit": 0.0}}, "adiabatic_ionisation_energy": {"eV": {"ωB97M-V": 9.16, "PBE0-D3(BJ)": 9.17, "r²SCAN-D4": 9.12, "B2GP-PLYP-D3(BJ)": 9.29, "CCSD(T)": 9.23}, "agreement": "They agree on its sign, and span 0.17 eV (2% of ωB97M-V's).", "of_which_eV": {"zero-point": -0.05, "spin–orbit": 0.0}}, "the_ion's_relaxation_from_the_neutral's_structure_in_ωB97M-V_eV": -0.26, "the_orbital_that_is_emptied_in_ωB97M-V": {"percent_on": {"C 2p": 65, "N 2p": 34}, "rms_radius_Å": 1.5, "without_that_electron_it_is_a": "doublet"}}, "attachment": {"notes": ["At the neutral's structure, pyrazole⁻ isn't bound in these calculations, so no vertical affinity is given.", "No form of pyrazole⁻ was found that holds its electron and lies less than 1 eV above pyrazole, in ωB97X-D3(BJ) and without zero-point energy."]}, "breaking": {"a_threshold_is": "The least energy that an electron has to bring, for two parts at rest in their lowest forms. An ion can appear later than that, since no barrier or rate of breaking is calculated, and attachment happens only at the molecule's resonances, which aren't calculated either. A negative threshold means that the step gives out energy. To break a bond into neutrals or an ion pair, an electron usually has to excite the molecule first, which can take several eV more than the energy given. Only the breaks that are listed were calculated, and another, such as one within a ligand or the loss of H2 or HX, may need less.", "breaks": [{"parts": [{"species": "C3H3N2 (SMILES C1=C[N]N=C1)", "spins": {"C3H3N2 (SMILES C1=C[N]N=C1)": "doublet", "C3H3N2⁺ (from the SMILES C1=C[N]N=C1)": "triplet", "C3H3N2⁻ (from the SMILES C1=C[N]N=C1)": "singlet"}, "in_ωB97M-V_eV": {"adiabatic ionisation energy": 9.49, "adiabatic electron affinity": 2.88}}, {"species": "H", "name": "hydrogen atom", "spins": {"H": "doublet", "H⁺": "singlet", "H⁻": "singlet"}, "in_ωB97M-V_eV": {"adiabatic ionisation energy": 13.45, "adiabatic electron affinity": 0.76}}], "thresholds": [{"bond dissociation energy at 0 K": "pyrazole → C3H3N2 (SMILES C1=C[N]N=C1) + H", "eV": {"ωB97M-V": 4.65, "PBE0-D3(BJ)": 4.62, "r²SCAN-D4": 4.56, "B2GP-PLYP-D3(BJ)": 4.66, "CCSD(T)": 4.62}, "agreement": "They agree on its sign, and span 0.10 eV (2% of ωB97M-V's).", "of_which_eV": {"zero-point": -0.43, "spin–orbit": 0.0}}, {"dissociative ionisation": "e⁻ + pyrazole → C3H3N2⁺ (from the SMILES C1=C[N]N=C1) + H + 2 e⁻", "eV": {"ωB97M-V": 14.13, "PBE0-D3(BJ)": 14.01, "r²SCAN-D4": 13.86, "B2GP-PLYP-D3(BJ)": 14.07, "CCSD(T)": 14.19}, "agreement": "They agree on its sign, and span 0.33 eV (2% of ωB97M-V's).", "of_which_eV": {"zero-point": -0.44, "spin–orbit": 0.0}, "dissociation_energy_of_pyrazole⁺_into_these_in_ωB97M-V_eV": 4.97}, {"dissociative ionisation": "e⁻ + pyrazole → C3H3N2 (SMILES C1=C[N]N=C1) + H⁺ + 2 e⁻", "eV": {"ωB97M-V": 18.1, "PBE0-D3(BJ)": 18.26, "r²SCAN-D4": 18.16, "B2GP-PLYP-D3(BJ)": 18.24, "CCSD(T)": 18.22}, "agreement": "They agree on its sign, and span 0.16 eV (1% of ωB97M-V's).", "of_which_eV": {"zero-point": -0.43, "spin–orbit": 0.0}, "dissociation_energy_of_pyrazole⁺_into_these_in_ωB97M-V_eV": 8.94}, {"dissociative attachment": "e⁻ + pyrazole → C3H3N2⁻ (from the SMILES C1=C[N]N=C1) + H", "eV": {"ωB97M-V": 1.76, "PBE0-D3(BJ)": 1.77, "r²SCAN-D4": 1.73, "B2GP-PLYP-D3(BJ)": 1.68, "CCSD(T)": 1.69}, "agreement": "They agree on its sign, and span 0.09 eV (5% of ωB97M-V's).", "of_which_eV": {"zero-point": -0.4, "spin–orbit": 0.0}}, {"dissociative attachment": "e⁻ + pyrazole → C3H3N2 (SMILES C1=C[N]N=C1) + H⁻", "eV": {"ωB97M-V": 3.88, "PBE0-D3(BJ)": 4.04, "r²SCAN-D4": 3.88, "B2GP-PLYP-D3(BJ)": 4.15, "CCSD(T)": 3.89}, "agreement": "They agree on its sign, and span 0.27 eV (7% of ωB97M-V's).", "of_which_eV": {"zero-point": -0.43, "spin–orbit": 0.0}}, {"ion pair": "e⁻ + pyrazole → C3H3N2⁺ (from the SMILES C1=C[N]N=C1) + H⁻ + e⁻", "eV": {"ωB97M-V": 13.37, "PBE0-D3(BJ)": 13.43, "r²SCAN-D4": 13.18, "B2GP-PLYP-D3(BJ)": 13.56, "CCSD(T)": 13.47}, "agreement": "They agree on its sign, and span 0.38 eV (3% of ωB97M-V's).", "of_which_eV": {"zero-point": -0.44, "spin–orbit": 0.0}}]}], "notes": ["In ωB97M-V the lowest dissociative ionisation here is e⁻ + pyrazole → C3H3N2⁺ (from the SMILES C1=C[N]N=C1) + H + 2 e⁻, at 14.13 eV. It's the lowest in the other methods too.", "In ωB97M-V the lowest dissociative attachment here is e⁻ + pyrazole → C3H3N2⁻ (from the SMILES C1=C[N]N=C1) + H, at 1.76 eV. It's the lowest in the other methods too."]}, "structures": [{"species": "pyrazole", "spin": "singlet", "starts_relaxed": {"by the learned potential": 16, "by DFT": 1}, "in_ωB97X-D3(BJ)": {"parts": [{"part": "CH", "count": 1, "distances_Å": {"C–H": 1.078}, "Hirshfeld_charge_e": -0.05}, {"part": "CH", "count": 1, "distances_Å": {"C–C": 1.413, "C–H": 1.08}, "Hirshfeld_charge_e": 0.04}, {"part": "N", "count": 1, "distances_Å": {"C–N": 1.324, "N–N": 1.339}, "Hirshfeld_charge_e": -0.18}, {"part": "NH", "count": 1, "distances_Å": {"N–H": 1.005}, "Hirshfeld_charge_e": 0.14}, {"part": "CH", "count": 1, "distances_Å": {"C–C": 1.375, "N–C": 1.352, "C–H": 1.079}, "Hirshfeld_charge_e": 0.05}], "zero_point_energy_eV": 1.964, "atoms_Å": "C 0.000 0.000 0.000; C 0.576 1.286 -0.100; N -0.348 2.233 -0.156; N -1.511 1.571 -0.093; C -1.355 0.231 0.001; H 0.501 -0.953 0.063; H 1.622 1.556 -0.132; H -2.371 2.090 -0.118; H -2.200 -0.438 0.059"}}, {"species": "pyrazole⁺", "spin": "doublet", "⟨S²⟩_in_ωB97M-V": 0.76, "starts_relaxed": {"by the learned potential": 26, "by DFT": 2}, "in_ωB97X-D3(BJ)": {"parts": [{"part": "CH", "count": 1, "distances_Å": {"C–H": 1.081}, "Hirshfeld_charge_e": 0.24, "Hirshfeld_spin": 0.49}, {"part": "CH", "count": 1, "distances_Å": {"C–C": 1.422, "C–H": 1.081}, "Hirshfeld_charge_e": 0.2, "Hirshfeld_spin": -0.03}, {"part": "N", "count": 1, "distances_Å": {"C–N": 1.305, "N–N": 1.404}, "Hirshfeld_charge_e": -0.03, "Hirshfeld_spin": 0.25}, {"part": "NH", "count": 1, "distances_Å": {"N–H": 1.014}, "Hirshfeld_charge_e": 0.29, "Hirshfeld_spin": 0.09}, {"part": "CH", "count": 1, "distances_Å": {"C–C": 1.455, "N–C": 1.295, "C–H": 1.083}, "Hirshfeld_charge_e": 0.3, "Hirshfeld_spin": 0.2}], "zero_point_energy_eV": 1.912, "atoms_Å": "C 0.000 0.000 0.000; C 0.549 1.299 0.187; N -0.373 2.154 0.534; N -1.569 1.421 0.580; C -1.418 0.170 0.283; H 0.493 -0.919 -0.285; H 1.577 1.614 0.076; H -2.420 1.912 0.833; H -2.225 -0.551 0.266"}}], "run_times": ["search over shapes, conformers and spins, with the learned potential OrbMol-v2, 2 runs (8 to 9 atoms): 22 to 25 s each on 4 vCPUs (Intel Xeon).", "ωB97X-D3(BJ) relaxations of a neutral species, with its vibrations, and its single points in four functionals and with spin–orbit coupling, and its ions at that structure, its Hartree–Fock orbitals and its dipole in small fields, in PySCF, 3 runs (1 to 9 atoms): 6 to 517 s each on 4 vCPUs (AMD EPYC).", "CCSD(T) in a quadruple-zeta basis, in PySCF, 5 runs (8 to 9 atoms): 180 to 403 s each on 8 vCPUs (AMD EPYC).", "search over the ions' shapes, conformers and spins, with the learned potential OrbMol-v2, 2 runs (8 to 9 atoms): 33 to 43 s each on 4 vCPUs (AMD EPYC).", "ωB97X-D3(BJ) relaxations of a cation, with its vibrations, and its single points in four functionals and with spin–orbit coupling, in PySCF, 3 runs (1 to 9 atoms): 4 to 644 s each on 4 vCPUs (AMD EPYC).", "ωB97X-D3(BJ) relaxations of an anion, in PySCF (9 atoms): 127 s on 4 vCPUs (AMD EPYC).", "ωB97X-D3(BJ) relaxations of an anion, with its vibrations, and its single points in four functionals and with spin–orbit coupling, in PySCF, 2 runs (1 to 8 atoms): 4 to 466 s each on 4 vCPUs (AMD EPYC).", "CCSD(T) in a quadruple-zeta basis, in PySCF, 3 runs (1 atoms): 4 s each on 4 vCPUs (AMD EPYC)."]}